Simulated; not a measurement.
{"series": "B on Zn's site in different crystals, at a charge of +1, as a scatterer of heat", "what_changes": "the host, in order of its own conductivity", "about": "These values are gathered from the members' own records, and the series may have further members that aren't given here. A pair of members is compared in the methods that have both. The methods disagree on it if two put it in opposite orders, each by more than any stated margin, and it's otherwise too close to tell if one is within that margin. Signs are counted likewise. A percentage is null where the mean size is within the margin. Agreement between methods doesn't show that they're right.", "quantities": [{"quantity": "the thermal resistivity that 1e20 defects per cm³ add at 300 K, in m K/kW", "methods_and_checks": ["Each value is from VASP's force constants in that method, our T-matrix for one defect, and phono3py's Boltzmann equation, with our own sum over the three lowest branches. HSE06 and PBEsol take part of their force constants from r²SCAN, so the three aren't independent. Scattering by free carriers is left out, and for dopants that give them the measured added resistivity is typically four times r²SCAN's. For other impurities r²SCAN's is typically off by a factor of 1.6, either way. Both missed our pass mark of 1.5. Defects nearly always lower the conductivity, so the tally of signs says little here."], "members": [{"member": "ZnTe", "r²SCAN": 15.0, "HSE06": 16.4, "PBEsol": 13.3}, {"member": "ZnSe", "r²SCAN": 13.7, "HSE06": 14.9, "PBEsol": 11.6}, {"member": "ordered InGaZnO4", "r²SCAN": 10.3, "HSE06": 13.0, "PBEsol": 10.6}, {"member": "ZnO", "r²SCAN": 8.34, "HSE06": 7.08, "PBEsol": 8.2}], "agreement": {"all methods": {"on_each_member's_sign": {"agree": 4, "disagree": 0}, "on_each_pair's_order": {"agree": 6, "disagree": 0}}, "HSE06 against r²SCAN": {"on_each_member's_sign": {"agree": 4, "disagree": 0}, "on_each_pair's_order": {"agree": 6, "disagree": 0}, "mean_difference": 1.01, "mean_absolute_difference_as_percent_of_the_mean_size": 13.9, "mean_absolute_difference_in_changes_between_members_as_percent_of_their_mean_size": 51.7}, "PBEsol against r²SCAN": {"on_each_member's_sign": {"agree": 4, "disagree": 0}, "on_each_pair's_order": {"agree": 6, "disagree": 0}, "mean_difference": -0.91, "mean_absolute_difference_as_percent_of_the_mean_size": 9.0, "mean_absolute_difference_in_changes_between_members_as_percent_of_their_mean_size": 37.5}}}, {"quantity": "the fall in the conductivity, as a mean over directions, at 300 K with 1e20 defects per cm³, in per cent", "methods_and_checks": ["Each value is from VASP's force constants in that method, our T-matrix for one defect, and phono3py's Boltzmann equation, with our own sum over the three lowest branches. HSE06 and PBEsol take part of their force constants from r²SCAN, so the three aren't independent. Scattering by free carriers is left out, and for dopants that give them the measured added resistivity is typically four times r²SCAN's. For other impurities r²SCAN's is typically off by a factor of 1.6, either way. Both missed our pass mark of 1.5. Defects nearly always lower the conductivity, so the tally of signs says little here."], "members": [{"member": "ZnTe", "r²SCAN": 21.5, "HSE06": 22.3, "PBEsol": 22.3}, {"member": "ZnSe", "r²SCAN": 20.4, "HSE06": 21.1, "PBEsol": 17.8}, {"member": "ordered InGaZnO4", "r²SCAN": 20.2, "HSE06": 24.8, "PBEsol": 19.8}, {"member": "ZnO", "r²SCAN": 27.6, "HSE06": 26.8, "PBEsol": 26.5}], "agreement": {"margin": 1.0, "all methods": {"on_each_member's_sign": {"agree": 4, "disagree": 0}, "on_each_pair's_order": {"agree": 4, "disagree": 1, "too_close_to_tell": 1}}, "HSE06 against r²SCAN": {"on_each_member's_sign": {"agree": 4, "disagree": 0}, "on_each_pair's_order": {"agree": 4, "disagree": 1, "too_close_to_tell": 1}, "mean_difference": 1.33, "mean_absolute_difference_as_percent_of_the_mean_size": 7.7, "mean_absolute_difference_in_changes_between_members_as_percent_of_their_mean_size": 70.0}, "PBEsol against r²SCAN": {"on_each_member's_sign": {"agree": 4, "disagree": 0}, "on_each_pair's_order": {"agree": 5, "disagree": 0, "too_close_to_tell": 1}, "mean_difference": -0.825, "mean_absolute_difference_as_percent_of_the_mean_size": 5.5, "mean_absolute_difference_in_changes_between_members_as_percent_of_their_mean_size": 46.8}}}, {"quantity": "the guest's mean stiffness against being moved alone, as a change in per cent from that of the atom that it replaces", "methods_and_checks": ["Each value is from VASP's force constants in that method, our T-matrix for one defect, and phono3py's Boltzmann equation, with our own sum over the three lowest branches. HSE06 and PBEsol take part of their force constants from r²SCAN, so the three aren't independent. Scattering by free carriers is left out, and for dopants that give them the measured added resistivity is typically four times r²SCAN's. For other impurities r²SCAN's is typically off by a factor of 1.6, either way. Both missed our pass mark of 1.5."], "members": [{"member": "ZnTe", "r²SCAN": 47.0, "HSE06": 65.0, "PBEsol": 48.0}, {"member": "ZnSe", "r²SCAN": 51.0, "HSE06": 67.0, "PBEsol": 52.0}, {"member": "ordered InGaZnO4", "r²SCAN": 83.0, "HSE06": 91.0, "PBEsol": 89.0}, {"member": "ZnO", "r²SCAN": 85.0, "HSE06": 95.0, "PBEsol": 93.0}], "agreement": {"margin": 2.0, "all methods": {"on_each_member's_sign": {"agree": 4, "disagree": 0}, "on_each_pair's_order": {"agree": 4, "disagree": 0, "too_close_to_tell": 2}}, "HSE06 against r²SCAN": {"on_each_member's_sign": {"agree": 4, "disagree": 0}, "on_each_pair's_order": {"agree": 4, "disagree": 0, "too_close_to_tell": 2}, "mean_difference": 13.0, "mean_absolute_difference_as_percent_of_the_mean_size": 19.5, "mean_absolute_difference_in_changes_between_members_as_percent_of_their_mean_size": 24.7}, "PBEsol against r²SCAN": {"on_each_member's_sign": {"agree": 4, "disagree": 0}, "on_each_pair's_order": {"agree": 5, "disagree": 0, "too_close_to_tell": 1}, "mean_difference": 4.0, "mean_absolute_difference_as_percent_of_the_mean_size": 6.0, "mean_absolute_difference_in_changes_between_members_as_percent_of_their_mean_size": 17.8}}}]}